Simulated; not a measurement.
{"formula": "CsHoZnSe3", "space_group": "Cmcm", "property": "dielectric response", "method": {"name": "r²SCAN perturbation theory for the field, and r²SCAN+rVV10 finite displacements for the vibrations, at 0 K", "program": "our DFT code", "known_error": "In our tests against measurements, in r²SCAN, electronic permittivities of main-group and closed-shell compounds were typically 4% too high (65 crystals), and static ones under 20 were 4% off (85, mostly measured at room temperature), but no tested crystal had 4f in the core without being an oxide."}, "notes": ["The indices and the reflectance, at normal incidence, hold well below the gap and above the vibrations, and the polarisability is by Clausius and Mossotti's relation. A single permittivity is a mean over directions, and the single index and the reflectance follow from the mean electronic permittivity. The principal indices are listed lowest first, and the birefringence is their spread.", "Tensors have x along a and y in the plane of a and b, and a Born tensor is that of the atom at its site's listed position, with a row for each direction of the field. An element's sites are numbered in the structure's order.", "The listed frequencies are harmonic, at Γ and transverse, with each degenerate set given once. Stability away from Γ wasn't calculated.", "The remaining notes are on the crystal's structure and ground state.", "Ho is calculated as trivalent, with its 4f electrons held in the core, so their moment and levels are left out. Its PAW file is pslibrary's, regenerated with an added f projector that was set by agreement with VASP.", "The gap in r²SCAN+rVV10 is usually too narrow, but the 4f levels that are left out, above all Pr's and Tb's, can really lie inside a wide gap, and make the real one narrower still."], "structure": {"cell": {"a": 4.105, "b": 15.796, "c": 10.836}, "sites": [["Cs", "4c", 0, 0.2588, 0.25], ["Ho", "4a", 0, 0, 0], ["Zn", "4c", 0, 0.5407, 0.25], ["Se", "4c", 0, 0.946, 0.25], ["Se", "8f", 0, 0.3813, 0.5572]], "relaxed_in": "r²SCAN+rVV10", "starting_structure": "a measured one from the Crystallography Open Database"}, "values": {"static_permittivity": 10.4, "electronic_permittivity": 5.07, "ionic_permittivity": 5.34, "refractive_index": 2.25, "principal_refractive_indices": [2.045, 2.344, 2.351], "birefringence": 0.306, "reflectance_below_the_gap": 0.148, "electronic_polarisability_Å3_per_formula_unit": 24.1, "static_permittivity_tensor": [[12.4, 0, 0], [0, 6.71, 0], [0, 0, 12.1]], "electronic_permittivity_tensor": [[5.49, 0, 0], [0, 4.18, 0], [0, 0, 5.53]], "born_charges_e": [{"site": "Cs", "mean": 1.42, "tensor": [[1.11, 0, 0], [0, 1.9, 0], [0, 0, 1.25]]}, {"site": "Ho", "mean": 3.52, "tensor": [[4.37, 0, 0], [0, 1.74, 0.39], [0, 0.5, 4.44]]}, {"site": "Zn", "mean": 1.54, "tensor": [[1.94, 0, 0], [0, 0.81, 0], [0, 0, 1.86]]}, {"site": "Se1", "mean": -2.22, "tensor": [[-2.28, 0, 0], [0, -1.17, 0], [0, 0, -3.19]]}, {"site": "Se2", "mean": -2.13, "tensor": [[-2.57, 0, 0], [0, -1.64, 0.07], [0, 0.17, -2.18]]}], "infrared_active_frequencies_cm-1": [37, 57, 63, 76, 83, 83, 97, 111, 129, 149, 157, 167, 171, 173, 221, 234], "permittivity_that_each_adds": [0.1, 0.04, 0.17, 0.28, 0.07, 0.31, 0.72, 0.0, 1.89, 0.68, 0.29, 0.0, 0.45, 0.14, 0.11, 0.09], "other_optical_frequencies_cm-1": [47, 52, 52, 52, 77, 80, 86, 128, 128, 131, 148, 155, 159, 171, 190, 198, 235], "highest_polar_longitudinal_frequency_cm-1": 246}, "ground_state": {"method": "r²SCAN+rVV10", "program": "our DFT code", "energy_above_hull_meV_per_atom": 0, "magnetic_order_without_4f_moments": "none"}, "notes_on_the_results": {"notes": ["Of the 5.34 that the ions add to the mean permittivity, 1.89 comes from the vibration at 129 cm⁻¹ (kinetic energy 62% Se and 33% Ho), 0.72 from that at 97 cm⁻¹ (43% Ho, 40% Se and 17% Zn) and 0.68 from that at 149 cm⁻¹ (51% Se, 38% Ho and 10% Zn). The lowest vibration that adds 0.1 or more is at 63 cm⁻¹ (37% Cs, 34% Ho and 27% Se), and adds 0.17. The polar vibrations' mean frequency, weighted by what each adds and taken over inverse squares, is 112 cm⁻¹. That leaves out those under 57 cm⁻¹, which together add only 0.10.", "The lowest optical vibration's kinetic energy is 40% Cs, 33% Ho and 25% Se, and the highest one's 61% Zn and 38% Se.", "The structure's symmetry forbids piezoelectricity."]}, "run_times": {"this_property": ["Our DFT code, r²SCAN+rVV10 finite-difference Γ-point phonons with their ground state (12 atoms, 81 k-points): 7.0 min on 16 vCPUs (AMD EPYC).", "Our DFT code, r²SCAN DFPT permittivity and Born charges with their ground state (12 atoms, 81 k-points, 768-point k-mesh for the field's response in a reduced basis): 4.8 min on 16 vCPUs (AMD EPYC).", "Together these used 3.1 vCPU-hours."]}}